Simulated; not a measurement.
{"formula": "Ba4Ga6O12S", "space_group": "I-43m", "property": "infrared spectrum", "method": {"name": "r²SCAN, from the harmonic vibrations at Γ and the Born charges", "program": "dft", "known_error": "In our tests of r²SCAN on 200 measured infrared and Raman lines of 41 crystals, half of the frequencies were within 1.6% and nine in ten within 7%, soft ones worst, but no intensity was compared with a measurement."}, "notes": ["By symmetry, the optical modes are 3A1 + 5E, seen in Raman spectra alone; 10T2, seen in both Raman and infrared spectra; and 2A2 + 7T1, seen in neither.", "Only a few kinds of bond are examined in naming a mode's motion, so it may also stretch others.", "The lines are at their harmonic, transverse frequencies. Stability away from Γ wasn't calculated. Intensities are areas, averaged over directions and for a mole of the formula as it's written. A relative one has the largest as 100, and is null where symmetry forbids the line. Only the main shares of the kinetic energy are given.", "The remaining notes are on the crystal's structure and ground state.", "The gap in r²SCAN is typically 20 to 30% too narrow, by our tests."], "structure": {"cell": {"a": 9.729}, "sites": [["Ba", "8c", 0.1849, 0.1849, 0.1849], ["Ga", "12d", 0.25, 0.5, 0], ["O", "24g", 0.1577, 0.1577, 0.4543], ["S", "2a", 0, 0, 0]], "relaxed_in": "r²SCAN", "starting_structure": "a calculated one from the Open Quantum Materials Database"}, "values": {"infrared_active_lines": 10, "strongest_line_cm-1": 718, "its_intensity_km_per_mol": 5586, "total_intensity_km_per_mol": 12291, "highest_polar_longitudinal_frequency_cm-1": 773, "lines": [{"frequency_cm-1": 50, "symmetry": "T1", "relative_intensity": null, "raman_active": false, "kinetic_energy": "Ba 63%, O 21%, Ga 15%"}, {"frequency_cm-1": 59, "symmetry": "T2", "relative_intensity": 7, "raman_active": true, "kinetic_energy": "O 53%, Ba 31%, Ga 15%"}, {"frequency_cm-1": 84, "symmetry": "A1", "relative_intensity": null, "raman_active": true, "kinetic_energy": "Ba 83%, O 17%"}, {"frequency_cm-1": 86, "symmetry": "T2", "relative_intensity": 0, "raman_active": true, "kinetic_energy": "Ba 70%, Ga 17%"}, {"frequency_cm-1": 88, "symmetry": "E", "relative_intensity": null, "raman_active": true, "kinetic_energy": "Ba 99%"}, {"frequency_cm-1": 106, "symmetry": "A2", "relative_intensity": null, "raman_active": false, "kinetic_energy": "Ga 91%"}, {"frequency_cm-1": 125, "symmetry": "T1", "relative_intensity": null, "raman_active": false, "kinetic_energy": "Ga 40%, O 40%, Ba 20%"}, {"frequency_cm-1": 129, "symmetry": "T2", "relative_intensity": 1, "raman_active": true, "kinetic_energy": "Ba 36%, Ga 32%, O 30%"}, {"frequency_cm-1": 167, "symmetry": "T1", "relative_intensity": null, "raman_active": false, "kinetic_energy": "Ga 52%, O 39%"}, {"frequency_cm-1": 171, "symmetry": "T2", "relative_intensity": 13, "raman_active": true, "kinetic_energy": "S 86%"}, {"frequency_cm-1": 171, "symmetry": "A1", "relative_intensity": null, "raman_active": true, "kinetic_energy": "O 84%, Ba 16%"}, {"frequency_cm-1": 223, "symmetry": "E", "relative_intensity": null, "raman_active": true, "kinetic_energy": "O 58%, Ga 42%"}, {"frequency_cm-1": 228, "symmetry": "T2", "relative_intensity": 8, "raman_active": true, "kinetic_energy": "O 70%, Ga 28%"}, {"frequency_cm-1": 253, "symmetry": "T1", "relative_intensity": null, "raman_active": false, "kinetic_energy": "O 48%, Ga 44%"}, {"frequency_cm-1": 257, "symmetry": "T2", "relative_intensity": 26, "raman_active": true, "kinetic_energy": "O 56%, Ga 42%"}, {"frequency_cm-1": 286, "symmetry": "E", "relative_intensity": null, "raman_active": true, "kinetic_energy": "Ga 51%, O 48%"}, {"frequency_cm-1": 299, "symmetry": "T2", "relative_intensity": 9, "raman_active": true, "kinetic_energy": "O 49%, Ga 46%"}, {"frequency_cm-1": 382, "symmetry": "T1", "relative_intensity": null, "raman_active": false, "kinetic_energy": "O 69%, Ga 31%"}, {"frequency_cm-1": 389, "symmetry": "A1", "relative_intensity": null, "raman_active": true, "kinetic_energy": "O 99%"}, {"frequency_cm-1": 408, "symmetry": "E", "relative_intensity": null, "raman_active": true, "kinetic_energy": "O 96%"}, {"frequency_cm-1": 431, "symmetry": "T2", "relative_intensity": 48, "raman_active": true, "kinetic_energy": "O 61%, Ga 39%"}, {"frequency_cm-1": 473, "symmetry": "T2", "relative_intensity": 7, "raman_active": true, "kinetic_energy": "O 65%, Ga 35%"}, {"frequency_cm-1": 671, "symmetry": "A2", "relative_intensity": null, "raman_active": false, "kinetic_energy": "O 91%", "motion": "stretches Ga–O"}, {"frequency_cm-1": 718, "symmetry": "T2", "relative_intensity": 100, "raman_active": true, "kinetic_energy": "O 90%", "motion": "stretches Ga–O"}, {"frequency_cm-1": 752, "symmetry": "T1", "relative_intensity": null, "raman_active": false, "kinetic_energy": "O 89%", "motion": "stretches Ga–O"}, {"frequency_cm-1": 825, "symmetry": "E", "relative_intensity": null, "raman_active": true, "kinetic_energy": "O 98%", "motion": "stretches Ga–O"}, {"frequency_cm-1": 826, "symmetry": "T1", "relative_intensity": null, "raman_active": false, "kinetic_energy": "O 94%", "motion": "stretches Ga–O"}]}, "ground_state": {"method": "r²SCAN", "program": "dft", "energy_above_hull_meV_per_atom": 40, "magnetic_order": "none"}, "notes_on_the_results": {"notes": ["The Born charges, as means over directions and each element's atoms, are 2.45 for Ba, 2.71 for Ga, −2.00 for O and −2.13 for S. A line's dipole needn't follow from the mean Born charges, since their principal values run from −2.75 to −1.29 for O. A flat surface's strongest phonon polariton, at which the permittivity is −1, lies at 758 cm⁻¹."]}, "run_times": {"this_property": ["r²SCAN DFPT Γ-point phonons, permittivity and Born charges with their ground state (23 atoms, 32 k-points, further k-points of its own for the field's response): 54 s on 16 vCPUs (AMD EPYC)."]}}